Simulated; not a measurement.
{"formula": "V5Ge3", "space_group": "I4/mcm", "property": "formation and cohesive energy", "units": {"formation energy": "eV per atom", "cohesive energy": "eV per atom"}, "notes": ["These energies are for 0 K, without zero-point motion, and without spin–orbit coupling unless their method names it.", "The starting structure is a calculated one from the Materials Project, with 16 atoms in the primitive cell.", "Each ground state has the lowest of a few collinear magnetic orders, which needn't be the real crystal's.", "A method without structure_from relaxed the crystal itself. Its time sums all of its runs on this crystal, with any search of magnetic orders. A method with structure_from starts from that ground state, whose runs its time leaves out, and so does one with relaxed_again_from, which then relaxes the crystal by its own method. Runs on elements and free atoms, which many crystals share, are mostly left out too. Machines differ, so like runs' times can differ severalfold. K-points are counted before symmetry."], "calculated": {"learned potentials": [{"method": "MACE-MPA-0 (a learned potential that was trained on PBE), at its own relaxed structure and not DFT's", "program": "UPET 0.3.1; MACE 0.3.16; ASE 3.30", "values": {"formation energy": -0.354}, "vCPU_hours": 0.43, "longest_run": "The learned potentials MACE-MPA-0, PET-MAD, PET-OMat and PET-OMATPES, relaxation in each (76 atoms): 80 s on 4 vCPUs (Intel Xeon)", "time_is_shared_with": ["PET-OMATPES", "PET-OMat"]}, {"method": "PET-OMat (a learned potential that was trained on PBE), at its own relaxed structure and not DFT's", "program": "UPET 0.3.1; MACE 0.3.16; ASE 3.30", "values": {"formation energy": -0.367}, "vCPU_hours": 0.43, "longest_run": "The learned potentials MACE-MPA-0, PET-MAD, PET-OMat and PET-OMATPES, relaxation in each (76 atoms): 80 s on 4 vCPUs (Intel Xeon)", "time_is_shared_with": ["PET-OMATPES", "MACE-MPA-0"]}, {"method": "PET-OMATPES (a learned potential that was trained on r²SCAN), at its own relaxed structure and not DFT's", "program": "UPET 0.3.1; MACE 0.3.16; ASE 3.30", "values": {"formation energy": -0.423}, "vCPU_hours": 0.43, "longest_run": "The learned potentials MACE-MPA-0, PET-MAD, PET-OMat and PET-OMATPES, relaxation in each (76 atoms): 80 s on 4 vCPUs (Intel Xeon)", "time_is_shared_with": ["PET-OMat", "MACE-MPA-0"]}], "the local density approximation": [{"method": "LDA", "program": "our DFT code", "notes": ["Its PAW files were made for PBE, and in tests two programs' LDA formation energies typically differed by 0.01 eV per atom, and by 0.02 in oxides."], "values": {"formation energy": -0.436}, "magnetic_order": "none", "vCPU_hours": 0.52, "longest_run": "Our DFT code, LDA single point (32 atoms, 80 k-points, spin-polarised, light settings): 35 s on 4 vCPUs (AMD EPYC)"}], "GGAs": [{"method": "AM05", "program": "VASP 6.6.1", "values": {"formation energy": -0.449}, "magnetic_order": "none"}, {"method": "BLYP", "program": "our DFT code", "values": {"formation energy": -0.197}, "magnetic_order": "none", "vCPU_hours": 0.78, "longest_run": "Our DFT code, BLYP single point (16 atoms, 160 k-points, spin-polarised, light settings): 42 s on 4 vCPUs (AMD EPYC)"}, {"method": "PBE", "program": "VASP 6.6.1", "values": {"formation energy": -0.368}, "magnetic_order": "none"}, {"method": "PBE", "program": "our DFT code", "values": {"formation energy": -0.37}, "magnetic_order": "none", "vCPU_hours": 0.78, "longest_run": "Our DFT code, PBE single point (16 atoms, 160 k-points, spin-polarised, light settings): 46 s on 4 vCPUs (AMD EPYC)"}, {"method": "PBEsol", "program": "our DFT code", "values": {"formation energy": -0.436}, "magnetic_order": "none", "vCPU_hours": 0.59, "longest_run": "Our DFT code, PBEsol single point (32 atoms, 80 k-points, spin-polarised, light settings): 68 s on 4 vCPUs (AMD EPYC)"}, {"method": "PBEsol", "program": "VASP 6.6.1", "values": {"formation energy": -0.433}, "magnetic_order": "none"}, {"method": "revPBE", "program": "our DFT code", "values": {"formation energy": -0.354}, "magnetic_order": "none", "vCPU_hours": 0.7, "longest_run": "Our DFT code, revPBE single point (16 atoms, 160 k-points, spin-polarised, light settings): 46 s on 4 vCPUs (AMD EPYC)"}, {"method": "RPBE", "program": "our DFT code", "values": {"formation energy": -0.348}, "magnetic_order": "none", "vCPU_hours": 0.76, "longest_run": "Our DFT code, RPBE single point (16 atoms, 160 k-points, spin-polarised, light settings): 49 s on 4 vCPUs (AMD EPYC)"}], "GGAs with dispersion forces": [{"method": "BEEF-vdW", "program": "VASP 6.6.1", "values": {"formation energy": -0.338}, "magnetic_order": "none"}, {"method": "optB86b-vdW", "program": "VASP 6.6.1", "values": {"formation energy": -0.392}, "magnetic_order": "none"}, {"method": "optB88-vdW", "program": "VASP 6.6.1", "values": {"formation energy": -0.334}, "magnetic_order": "none"}, {"method": "PBE+D3", "program": "our DFT code", "values": {"formation energy": -0.427}, "magnetic_order": "none", "vCPU_hours": 0.48, "longest_run": "Our DFT code, PBE+D3 single point (32 atoms, 80 k-points, spin-polarised, light settings): 66 s on 4 vCPUs (AMD EPYC)"}, {"method": "rev-vdW-DF2", "program": "VASP 6.6.1", "values": {"formation energy": -0.376}, "magnetic_order": "none"}, {"method": "revPBE+D3", "program": "our DFT code", "values": {"formation energy": -0.463}, "magnetic_order": "none", "vCPU_hours": 0.55, "longest_run": "Our DFT code, revPBE+D3 single point (16 atoms, 160 k-points, spin-polarised, light settings): 55 s on 4 vCPUs (AMD EPYC)"}, {"method": "rVV10", "program": "VASP 6.6.1", "values": {"formation energy": -0.284}, "magnetic_order": "none"}, {"method": "vdW-DF-cx", "program": "VASP 6.6.1", "values": {"formation energy": -0.426}, "magnetic_order": "none"}, {"method": "vdW-DF2", "program": "VASP 6.6.1", "values": {"formation energy": -0.12}, "magnetic_order": "none"}, {"method": "vdW-DF3-opt2", "program": "VASP 6.6.1", "values": {"formation energy": -0.38}, "magnetic_order": "none"}, {"method": "BEEF-vdW, with its ensemble's spread", "program": "VASP 6.6.1", "relaxed_again_from": "r²SCAN", "uncertainty_of_the_calculation": {"formation energy": 0.14}, "values": {"formation energy": -0.338}}], "meta-GGAs": [{"method": "LAK", "program": "VASP 6.6.1", "values": {"formation energy": -0.37}, "magnetic_order": "antiferromagnetic", "notes_on_the_results": {"notes": ["Its formation energy is from bcc V (space group Im-3m, antiferromagnetic in LAK, unlike the real metal) and Ge (space group Fd-3m)."]}}, {"method": "MS2", "program": "VASP 6.6.1", "notes": ["In our tests on magnetic metals, MS2's runs in VASP on one structure settled in states up to 0.17 eV per atom apart."], "values": {"formation energy": -0.459}, "magnetic_order": "antiferromagnetic"}, {"method": "revTPSS", "program": "VASP 6.6.1", "notes": ["In our tests this functional took one or more elements, which it isn't run on, to energies that seem too low by over 0.1 eV per atom. A compound could do the same."], "values": {"formation energy": -0.491}, "magnetic_order": "none"}, {"method": "r²SCAN", "program": "our DFT code", "values": {"formation energy": -0.422, "cohesive energy": 4.8}, "magnetic_order": "antiferromagnetic", "vCPU_hours": 1.1, "longest_run": "Our DFT code, r²SCAN single point (32 atoms, 80 k-points, spin-polarised, light settings): 4.4 min on 4 vCPUs (AMD EPYC 7R43)"}, {"method": "r²SCAN", "program": "VASP 6.6.1", "values": {"formation energy": -0.426, "cohesive energy": 4.78}, "magnetic_order": "antiferromagnetic"}, {"method": "r²SCAN", "program": "ABINIT 10.8.3", "values": {"formation energy": -0.415}, "magnetic_order": "antiferromagnetic"}, {"method": "r²SCAN+D3", "program": "our DFT code", "values": {"formation energy": -0.445}, "magnetic_order": "antiferromagnetic", "vCPU_hours": 1.5, "longest_run": "Our DFT code, r²SCAN+D3 single point (16 atoms, 648 k-points, spin-polarised): 70 s on 16 vCPUs (AMD EPYC)"}, {"method": "r²SCAN+D4", "program": "our DFT code", "values": {"formation energy": -0.442}, "magnetic_order": "antiferromagnetic", "vCPU_hours": 1.5, "longest_run": "Our DFT code, r²SCAN+D4 single point (32 atoms, 80 k-points, spin-polarised, light settings): 1.7 min on 16 vCPUs (Intel Xeon)"}, {"method": "r²SCAN+rVV10", "program": "our DFT code", "values": {"formation energy": -0.444, "cohesive energy": 5.05}, "magnetic_order": "antiferromagnetic", "vCPU_hours": 1.6, "longest_run": "Our DFT code, r²SCAN+rVV10 single point with band energies (16 atoms, 500 k-points, bands at 166 k-points, spin-polarised): 1.8 min on 16 vCPUs (AMD EPYC)"}, {"method": "SCAN", "program": "VASP 6.6.1", "values": {"formation energy": -0.467}, "magnetic_order": "antiferromagnetic", "notes_on_the_results": {"notes": ["Its formation energy is from bcc V (space group Im-3m, ferromagnetic in SCAN, unlike the real metal) and Ge (space group Fd-3m)."]}}], "hybrid functionals": [{"method": "HSE06", "program": "our DFT code", "values": {"formation energy": -0.56}, "magnetic_order": "antiferromagnetic", "vCPU_hours": 26, "longest_run": "Our DFT code, HSE06 relaxation (16 atoms, 81 k-points, spin-polarised, 6 steps): 25 min on 32 vCPUs (Intel Xeon)", "notes_on_the_results": {"notes": ["Its formation energy is from bcc V (space group Im-3m, ferromagnetic in the lowest state that our search found in HSE06, unlike the real metal; the moments lower it by about 35 meV per atom) and Ge (space group Fd-3m)."]}}, {"method": "HSE06+D3", "program": "our DFT code", "values": {"formation energy": -0.6}, "magnetic_order": "antiferromagnetic", "vCPU_hours": 12, "longest_run": "Our DFT code, HSE06+D3 relaxation (16 atoms, 81 k-points, 5 steps): 14 min on 16 vCPUs (Intel Xeon)", "notes_on_the_results": {"notes": ["Its formation energy is from bcc V (space group Im-3m, ferromagnetic in the lowest state that our search found in HSE06+D3, unlike the real metal; the moments lower it by about 35 meV per atom) and Ge (space group Fd-3m)."]}}, {"method": "HSEsol", "program": "our DFT code", "values": {"formation energy": -0.562}, "magnetic_order": "antiferromagnetic", "vCPU_hours": 36, "longest_run": "Our DFT code, HSEsol single point with band energies (16 atoms, 81 k-points, bands at 7 k-points, spin-polarised): 27 min on 16 vCPUs (Intel Xeon)", "notes_on_the_results": {"notes": ["Its formation energy is from bcc V (space group Im-3m, ferromagnetic in the lowest state that our search found in HSEsol, unlike the real metal) and Ge (space group Fd-3m)."]}}, {"method": "PBE0", "program": "our DFT code", "values": {"formation energy": -0.58}, "magnetic_order": "antiferromagnetic", "vCPU_hours": 28, "longest_run": "Our DFT code, PBE0 single point (16 atoms, 81 k-points, spin-polarised): 32 min on 16 vCPUs (Intel Xeon)", "notes_on_the_results": {"notes": ["Its formation energy is from bcc V (space group Im-3m, ferromagnetic in the lowest state that our search found in PBE0, unlike the real metal) and Ge (space group Fd-3m)."]}}, {"method": "r²SCAN0", "program": "our DFT code", "values": {"formation energy": -0.691}, "magnetic_order": "antiferromagnetic", "vCPU_hours": 49, "longest_run": "Our DFT code, r²SCAN0 relaxation (16 atoms, 81 k-points, spin-polarised, 12 steps): 66 min on 32 vCPUs (Intel Xeon)", "notes_on_the_results": {"notes": ["Its formation energy is from bcc V (space group Im-3m, ferromagnetic in the lowest state that our search found in r²SCAN0, unlike the real metal) and Ge (space group Fd-3m)."]}}], "the RPA": [{"method": "RPA", "program": "VASP 6.6.1", "structure_from": "r²SCAN", "magnetic_order_of_its_ground_state": "antiferromagnetic", "uncertainty_of_the_calculation": {"formation energy": 0.04}, "notes": ["In our two tests on magnetic alloys the RPA was no surer than r²SCAN.", "The RPA's orbitals, r²SCAN's and not PBEsol's, were chosen here partly because they matched measured energies and volumes slightly better, in tests that may have included this crystal."], "values": {"formation energy": -0.39}}]}, "without_a_value": [{"methods": ["PBE+U in our DFT code"], "why": "Our set-up doesn't run it: PBE+U's Hubbard U and elements' energies were fitted to oxides, and don't hold in an alloy."}, {"methods": ["AFQMC on cohesion, on r²SCAN in our DFT code"], "why": "Our set-up doesn't run it: As it's set up here, AFQMC walks closed shells at one k-point, so it takes only an insulator without moments, and this crystal isn't one."}, {"methods": ["diffusion Monte Carlo on cohesion, on r²SCAN in our DFT code"], "why": "Our set-up doesn't run it: As it's set up here, diffusion Monte Carlo takes only an insulator without moments, and this crystal isn't one."}]}